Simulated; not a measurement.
{"formula": "BaS3", "space_group": "P-42_1m", "property": "point defect", "of": {"defect": "Ba vacancy"}, "method": {"name": "HSE06 supercell at one k-point, with the atoms held where r²SCAN+rVV10 left them after a search in PBEsol, and corrected for its size", "program": "VASP 6.6.1, with our DFT code for the band gap and the permittivities, and pydefect 0.10.1 for the correction", "known_error": "This sort of defect wasn't checked systematically, but donors' levels deeper than 0.1 eV were 0.3 eV from measured ones on average, and anion vacancies' 0.5 eV."}, "notes": ["Charges from +2 to −2 were calculated, in a supercell of 48 atoms whose images lie 9.7 Å apart. There, at one mean-value k-point, away from Γ, VASP relaxed twelve defect structures with PBEsol, and then, with r²SCAN+rVV10, the best at each charge that the defect held. A relaxation stops, often at its first step in the second functional, once it is predicted to gain under 4 meV more in the first or 8 meV in the second, and that gain is counted. One that runs out of steps may have up to 50 meV left. The size correction (after Kumagai and Oba) uses a static permittivity of 10.1 to 11.8 by axis.", "The remaining notes are on the crystal's structure and ground state.", "The gap in r²SCAN+rVV10 is typically 20 to 30% too narrow, by our tests."], "caution": "Some of these results are doubtful; see the notes after them.", "structure": {"cell": {"a": 6.874, "c": 4.16}, "sites": [["Ba", "2a", 0, 0, 0], ["S", "2c", 0, 0.5, 0.2069], ["S", "4e", 0.1797, 0.6797, 0.4775]], "relaxed_in": "r²SCAN+rVV10", "starting_structure": "a calculated one from the Materials Project"}, "values": {"stable_charges": null, "transition_levels": null}, "ground_state": {"method": "r²SCAN+rVV10", "program": "our DFT code", "energy_above_hull_meV_per_atom": 0, "magnetic_order": "none"}, "notes_on_the_results": {"notes": ["VASP then ran HSE06 on three of the defect's structures and on the perfect cell, with the atoms held. Those are the states that were stable in r²SCAN or might become so, and the hybrid hasn't tested any other charge. The valence-band top is the perfect cell's highest level, moved by r²SCAN's step from its k-point to the true top, and the gap of 2.5 eV is HSE06's by our DFT code.", "Its levels in HSE06 aren't settled, since not every run finished soundly.", "Counting from the valence-band top, the study from r²SCAN+rVV10's energies, in the same gap, has (0/−1) at 0.20 eV; (−1/−2) at 0.89 eV. Not all of that study's levels are settled.", "These further numbers aren't settled. By HSE06's own states, at −1 and −2, (−1/−2) lies 0.63 eV above the valence-band top.", "The remaining notes are on the crystal's structure and ground state.", "Learned potentials relaxed some other structures of this formula and put them higher, and DFT didn't calculate them, so one may still be lower."]}, "run_times": {"this_property": ["Our DFT code, r²SCAN single point, 2 runs (8 atoms): 5 s (48 k-points) and 9 s (192 k-points) on 4 vCPUs (AMD EPYC).", "Our DFT code, r²SCAN single point with band energies, 4 runs (8 atoms): from 6 s (48 k-points, bands at 5 k-points) to 11 s (48 k-points, bands at 54 k-points) on 4 vCPUs (AMD EPYC), summing to 32 s.", "Our DFT code, HSE06 single point with band energies (8 atoms, 54 k-points, bands at 1 k-point): 25 s on 16 vCPUs (AMD EPYC).", "Our DFT code, r²SCAN DFPT Γ-point phonons, permittivity and Born charges with their ground state (8 atoms, 72 k-points, further k-points of its own for the field's response): 16 s on 16 vCPUs (AMD EPYC).", "pydefect, finite-size charge corrections, 13 runs: 2 to 3 s each on 4 vCPUs, summing to 28 s.", "Its runs, timed or not, include those on the perfect crystal, and the semilocal search for the defect's structures."]}}